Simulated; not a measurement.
{"formula": "Rb3La2AcTe6", "space_group": "C2/m", "property": "effective masses", "method": {"name": "r²SCAN+rVV10 without spin–orbit coupling or phonons, as the bare bands' conductivity masses, averaged over each edge's carriers at 300 K", "program": "The DFT code and BoltzTraP2 26.3.1", "known_error": "In our tests against HSE06 with spin–orbit coupling, r²SCAN's mean masses were 8% off for the electrons of 12 semiconductors and 13% off for the holes of nine, which were mostly too light."}, "notes": ["A carrier's mass is the harmonic mean over directions.", "The distance to the next band is the least at one k-point, among the states within 0.1 eV of the edge.", "Spin–orbit coupling on its heavy atoms can change the masses markedly.", "Coordinates of k are in the reciprocal axes of the conventional cell.", "The remaining notes are on the crystal's structure and ground state.", "The gap in r²SCAN+rVV10 is typically 20 to 30% too narrow, by our tests.", "With spin–orbit coupling a gap in r²SCAN+rVV10 is usually too narrow, so it needn't be nearer the real one than the gap without."], "values": {"electron_mass_mₑ": 0.57, "electron_masses_by_direction_mₑ": {"along b": 0.53, "at 3° from a": 0.54, "at 3° from the normal to the ab plane": 0.68}, "electron_density_of_states_mass_mₑ": 1.4, "effective_density_of_conduction_states_at_300_K_per_cm3": 4.1e+19, "conduction_bottom_at": "zone-boundary point k = (0, 1, 0)", "distance_to_the_next_conduction_band_eV": 0.17, "hole_mass_mₑ": 0.84, "hole_masses_by_direction_mₑ": {"along b": 0.63, "along a": 0.63, "normal to the ab plane": 2.6}, "hole_density_of_states_mass_mₑ": 1.5, "effective_density_of_valence_states_at_300_K_per_cm3": 4.7e+19, "valence_top_at": "Γ", "distance_to_the_next_valence_band_eV": 0.0}, "structure": {"cell": {"a": 8.24, "b": 14.273, "c": 8.861, "beta": 108.07}, "sites": [["Rb", "2a", 0, 0, 0], ["Rb", "4g", 0, 0.3351, 0], ["La", "4h", 0, 0.1669, 0.5], ["Ac", "2d", 0, 0.5, 0.5], ["Te", "4i", 0.23, 0, 0.7118], ["Te", "8j", 0.2412, 0.3298, 0.7125]], "relaxed_in": "r²SCAN+rVV10", "starting_structure": "a calculated one from the Alexandria database"}, "ground_state": {"method": "r²SCAN+rVV10", "program": "dft", "energy_above_hull_meV_per_atom": 2, "magnetic_order": "none"}, "notes_on_the_results": {"notes": ["Two bands meet at the valence top, to within 5 meV."]}, "run_times": {"this_property": ["r²SCAN+rVV10 single point with band energies, 6 runs (12 atoms, 3×3×3 k-mesh): from 22 s (bands at 38 k-points) to 1.9 min (bands at 320 k-points) on 16 vCPUs, summing to 6.0 min.", "BoltzTraP2, band interpolation and Boltzmann transport (12 atoms, 9 bands, 774 irreducible k-points): 18 s on 4 vCPUs (AMD EPYC).", "Together these used 97 vCPU-minutes."]}}